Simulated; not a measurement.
{"formula": "AgInGeSe4", "space_group": "I-4", "property": "lattice thermal conductivity", "of": {"temperature_K": 300}, "method": {"name": "the phonons' Boltzmann equation with three-phonon, four-phonon and isotope scattering, and wave-like tunnelling between branches, on forces from r²SCAN+rVV10", "program": "The DFT code, phono3py 4.13 and FourPhonon 1.3, with our own scripts for the force constants", "known_error": "In our test of r²SCAN near 300 K on 44 crystals that are bonded in three dimensions, it lay typically 13% above single crystals' measured values and 50% above polycrystals', and one in ten was off by a factor of 2."}, "notes": ["The crystal is taken as perfectly ordered, and any mixing of its elements on one kind of site, as in a solid solution, would usually lower the conductivity, and greatly if their masses differ widely.", "The conductivity is a mean over directions, for the perfect lattice as it is at 0 K, whether or not that survives to this temperature.", "The force constants were fitted to the forces in 206 randomly displaced supercells, with Born charges found by perturbation theory with r²SCAN.", "The strongest bonds set the cubic forces' share, which says little of a loosely held atom.", "The carriers' medians are weighted by the heat that each mode carries, and that of the free path needn't be the product of the other two. These medians follow whichever modes still carry the heat, so more scattering can raise them.", "Branches are counted from the lowest at each wavevector.", "The phonons' mesh has 1,694 wavevectors, and a listed mode's share of the heat is that of all its equivalent wavevectors together. The modes nearest Γ also stand for the longer waves that the mesh misses, so their shares, and those of the lowest frequencies, depend on the mesh. The four-phonon rates are sampled at random, so the lifetime and share of a mode that is scattered mostly that way can be far off.", "Tunnelling between branches is in the conductivity, and is left out of the shares of the heat and of the medians.", "Wavevectors q are in the reciprocal axes of the conventional cell.", "The remaining notes are on the crystal's structure and ground state.", "r²SCAN+rVV10 puts Cu's and Ag's filled d levels too high, so such a compound's gap is typically 0.6 to 1.1 eV too narrow, and can close."], "caution": "The crystal's structure or ground state is in some doubt; see the notes after the results.", "values": {"conductivity_W_per_m_K": 1.6, "conductivity_by_axis_W_per_m_K": {"a": 1.5, "b": 1.5, "c": 1.9}, "isotopically_pure_conductivity_W_per_m_K": 1.6, "conductivity_in_100_nm_grains_W_per_m_K": 1.0, "conductivity_by_axis_within_one_100_nm_grain_W_per_m_K": {"a": 0.94, "b": 0.94, "c": 1.2}, "frequency_below_which_heat_is_carried_in_100_nm_grains_cm-1": {"50%": 28, "90%": 65}, "percent_of_heat_by_the_lowest_three_branches_in_100_nm_grains": 77, "lattice_thermal_diffusivity_mm2_per_s": 1.1, "isochoric_heat_capacity_MJ_per_m3_K": 1.44, "heat_carriers": {"median_free_path_nm": 49, "median_speed_km_per_s": 1.4, "median_lifetime_ps": 28, "percent_of_heat_capacity_that_carries_half_the_heat": 0.63}, "frequency_below_which_heat_is_carried_cm-1": {"50%": 22, "90%": 54}, "percent_of_heat_by_frequency_cm-1": {"0 to 10": 11, "10 to 20": 33, "20 to 30": 24, "30 to 40": 15, "40 to 50": 5, "50 to 60": 4, "60 to 70": 3, "over 70": 5}, "percent_of_heat_by_branch": {"1": 39, "2": 25, "3": 21, "4": 3, "5": 3, "6": 4, "7 to 21": 5}, "modes_that_carry_the_most_heat": [{"branch": 3, "at": "q = (1/11, 0, 0)", "equivalent_wavevectors": 4, "frequency_cm-1": 15, "speed_km_per_s": 2.9, "lifetime_ps": 78, "percent_of_heat": 4.0}, {"branch": 1, "at": "q = (1/11, 0, 0)", "equivalent_wavevectors": 4, "frequency_cm-1": 7, "speed_km_per_s": 1.4, "lifetime_ps": 310, "percent_of_heat": 4.0}, {"branch": 3, "at": "q = (0, 0, 1/7)", "equivalent_wavevectors": 2, "frequency_cm-1": 13, "speed_km_per_s": 2.9, "lifetime_ps": 170, "percent_of_heat": 3.8}, {"branch": 2, "at": "q = (1/11, 0, 1/7)", "equivalent_wavevectors": 8, "frequency_cm-1": 13, "speed_km_per_s": 1.9, "lifetime_ps": 87, "percent_of_heat": 3.1}, {"branch": 1, "at": "q = (1/11, 1/11, 1/7)", "equivalent_wavevectors": 8, "frequency_cm-1": 10, "speed_km_per_s": 1.6, "lifetime_ps": 120, "percent_of_heat": 2.7}, {"branch": 3, "at": "q = (1/11, 0, 1/7)", "equivalent_wavevectors": 8, "frequency_cm-1": 22, "speed_km_per_s": 3.0, "lifetime_ps": 28, "percent_of_heat": 2.7}, {"branch": 2, "at": "q = (1/11, 0, 0)", "equivalent_wavevectors": 4, "frequency_cm-1": 9, "speed_km_per_s": 1.9, "lifetime_ps": 110, "percent_of_heat": 2.4}, {"branch": 1, "at": "q = (1/11, 0, 1/7)", "equivalent_wavevectors": 8, "frequency_cm-1": 8, "speed_km_per_s": 1.2, "lifetime_ps": 160, "percent_of_heat": 2.3}], "heat_capacity_weighted_anharmonic_linewidth_percent_of_frequency": 2.3, "cubic_forces_at_classical_thermal_displacements_percent_of_harmonic": 20, "four_phonon_percent_of_heat_carrying_phonons_scattering": 20, "tunnelling_percent_of_conductivity": 4}, "structure": {"cell": {"a": 6.02, "c": 10.547}, "sites": [["Ag", "2a", 0, 0, 0], ["In", "2b", 0, 0, 0.5], ["Ge", "2c", 0, 0.5, 0.25], ["Se", "8g", 0.2435, 0.2524, 0.356]], "relaxed_in": "r²SCAN+rVV10", "starting_structure": "a calculated one from the Alexandria database"}, "ground_state": {"method": "r²SCAN+rVV10", "program": "dft", "energy_above_hull_meV_per_atom": 19, "magnetic_order": "none"}, "notes_on_the_results": {"notes": ["The conductivity would be 28% higher without four-phonon scattering, and 1% lower in the relaxation-time approximation.", "Our own correction for the longest sound waves, which phono3py's mesh samples poorly, gives 13% of the conductivity.", "The grains' walls are taken to scatter every phonon. The conductivity in grains includes 0.07 W/(m K) of tunnelling, which was calculated again with the walls' scattering added to the modes' widths. The values by axis within one grain include tunnelling.", "Tunnelling isn't calculated again for the mean values without four-phonon scattering and with one isotope of each element, but is held at 0.07 W/(m K).", "By the fitted force constants, the lowest optical mode at Γ is 43 cm⁻¹, with 48% of its kinetic energy on Se and 43% on Ag; and the lowest mode of the waves that double the cell, at q = (1/2, 0, 1/2), is 30 cm⁻¹, with 45% of its kinetic energy on Se, 25% on Ag, 20% on In and 11% on Ge. Under 40 cm⁻¹ the fit can be off by tens of cm⁻¹, and can hide a weak instability. A mode can be low because its atoms are heavy, so these shares needn't show which atom is held most loosely.", "A separate calculation of its harmonic spectrum, by frozen waves, found no imaginary mode at its own wavevectors.", "The remaining notes are on the crystal's structure and ground state.", "The crystal lies 19 meV per atom above another structure of this formula, one from the Materials Project in space group I-4 too but with its atoms arranged differently."]}, "run_times": {"this_property": ["Drawing of randomly displaced supercells: 1 s on 4 vCPUs (Intel Xeon).", "r²SCAN+rVV10 single point, 146 runs: from 8 s (21 atoms, 18 k-points) to 19 s (35 atoms, 16 k-points) on 16 vCPUs (AMD EPYC), summing to 28 min.", "r²SCAN+rVV10 single point, 64 runs: from 18 s (21 atoms, 9 k-points) to 30 s (28 atoms, 2×2×2 k-mesh) on 4 vCPUs (AMD EPYC), summing to 25 min.", "r²SCAN DFPT permittivity and Born charges with their ground state (7 atoms, 5×5×5 k-mesh, further k-points of its own for the field's response): 23 s on 16 vCPUs (AMD EPYC).", "phono3py and FourPhonon, phonon Boltzmann transport with three-phonon scattering and randomly sampled four-phonon processes, after a fit of force constants to given forces (7 atoms, 1,694 three-phonon q-points): 6.6 min on 16 vCPUs (AMD EPYC).", "Together these used 11 vCPU-hours."]}}